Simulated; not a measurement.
{"formula": "Na2Cu5Si4O14", "space_group": "P-1", "property": "Bader charges", "method": {"name": "r²SCAN+U (U = 3 eV on Cu), with Bader's analysis of the density", "program": "our DFT code", "known_error": "In our tests on over 100 crystals, our DFT code's and VASP's mean charges of an element differed by 0.01 e in the median, and by about 0.3 e at most, in perchlorates, where our DFT code's match a calculation with all the electrons."}, "notes": ["Sites are numbered by element in the order of the structure's list, and are given only where an element's atoms differ by 0.05 e or more.", "A Bader charge is not an oxidation state: in a salt it's usually smaller, and in an alloy it also counts how the atoms share the space.", "Our own script averages the atoms' charges, and gives any maximum of the density on a bond between two like atoms of a non-metal or metalloid to those atoms.", "The remaining notes are on the crystal's structure and ground state.", "In our tests on ten oxides and oxychlorides of divalent Cu, the gap in r²SCAN with a U missed measured ones by 0.4 eV on average, and was from 1.0 too narrow to 0.4 too wide.", "r²SCAN+U can choose the wrong magnetic order, or give one to a crystal that really has none."], "structure": {"cell": {"a": 5.72, "b": 7.701, "c": 7.974, "alpha": 64.23, "beta": 88.22, "gamma": 70.32}, "sites": [["Na", "2i", 0.2669, 0.8681, 0.4457], ["Cu", "1a", 0, 0, 0], ["Cu", "2i", 0.0826, 0.6033, 0.8198], ["Cu", "2i", 0.3197, 0.5702, 0.2765], ["Si", "2i", 0.1952, 0.2147, 0.5937], ["Si", "2i", 0.4879, 0.7623, 0.8648], ["O", "2i", 0.0114, 0.796, 0.2568], ["O", "2i", 0.0816, 0.1975, 0.4212], ["O", "2i", 0.2171, 0.3538, 0.0505], ["O", "2i", 0.3089, 0.395, 0.534], ["O", "2i", 0.3072, 0.7803, 0.0227], ["O", "2i", 0.4088, 0.6397, 0.765], ["O", "2i", 0.44, 0.9978, 0.7067]], "relaxed_in": "r²SCAN+U (U = 3 eV on Cu)", "starting_structure": "a calculated one from the Materials Project"}, "values": {"mean_charges_e": {"Na": 0.88, "Cu": 1.25, "Si": 3.32, "O": -1.52}, "charges_of_unlike_sites_e": {"O1": -1.47, "O2": -1.54, "O3": -1.47, "O4": -1.52, "O5": -1.46, "O6": -1.48, "O7": -1.69}, "mean_basin_volumes_Å3": {"Na": 8.0, "Cu": 11.6, "Si": 2.8, "O": 15.0}}, "ground_state": {"method": "r²SCAN+U", "program": "our DFT code", "energy_above_hull_meV_per_atom": 13, "magnetic_order": "antiferromagnetic"}, "run_times": {"this_property": ["Our DFT code, r²SCAN+U single point with Bader charges (50 atoms, 96 k-points, spin-polarised): 3.5 min on 16 vCPUs (AMD EPYC)."]}}